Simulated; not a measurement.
{"formula": "PuPb3", "space_group": "Pm-3m", "property": "electric field gradients and quadrupole couplings", "method": {"name": "r²SCAN", "program": "dft", "known_error": "In our tests on 74 crystals, none a known magnet or with a U, 83 quadrupole couplings lay typically 10% from the measured ones, but small ones can be far off, and in four salts with nearly degenerate d orbitals Fe's Mössbauer splittings were mostly 1.6 to 3 times too large."}, "notes": ["The gradients are for atoms at rest. Vzz is the tensor's principal value of largest size.", "Spin–orbit coupling is left out, which can move the gradients at and beside Pu and Pb. In our tests it moved some heavy elements' by next to nothing, and Bi's in Bi₂Se₃ by over half.", "We haven't compared a gradient at Pb with measurement, so the known error doesn't cover it.", "The gradients are those of the magnetic state, whose order, uneven filling of the orbitals or slight distortion can give a site a gradient or an asymmetry that the structure's symmetry forbids. Where it makes a site's atoms differ, the largest is given.", "The remaining notes are on the crystal's structure and ground state.", "A partly filled 5f shell has several states in r²SCAN, and a calculation can end in one that is up to 0.1 eV per atom above the lowest, with another gap and another ranking of the magnetic orders. In our tests, r²SCAN's volumes for metals with moments on plutonium ran from 6% too small to 10% too large.", "The ground state's moments on plutonium are the spins alone, without the orbital moments that spin–orbit coupling brings. The real moments on plutonium, and their order, may be quite different, and in many such metals they vanish.", "DFT can miss strong correlation in the 5f bands of plutonium, so the real states at the Fermi level may be quite different.", "r²SCAN can give a metal moments that are too large, or that the real one lacks, and can choose the wrong order."], "structure": {"cell": {"a": 4.863}, "sites": [["Pu", "1a", 0, 0, 0], ["Pb", "3c", 0, 0.5, 0.5]], "relaxed_in": "r²SCAN", "starting_structure": "a measured one from the Crystallography Open Database"}, "values": {"sites": {"Pu": {"Vzz_1e21_V_per_m2": null}, "Pb": {"Vzz_1e21_V_per_m2": 39.4, "asymmetry": 0.0, "Vzz_axis": "along ⟨100⟩"}}}, "ground_state": {"method": "r²SCAN", "program": "dft", "energy_above_hull_meV_per_atom": 0, "magnetic_order": "antiferromagnetic"}, "notes_on_the_results": {"notes": ["In 10²¹ V/m², Vzz comes out as +4.2 (asymmetry 0.00) at Pu. That isn't given as a value, since the f shell may be partly filled, and this calculation can't be relied on for which of its orbitals are filled.", "Among the atoms of Pb, Vzz lies along 3 different directions.", "By Löwdin's projections, Pb's p orbital along the axis of Vzz holds 0.66 electrons, and the two across it 0.84 each on average. These counts move charge from anions to cations, so they compare only between sites with like neighbours, and to about 0.03 electron. In our tests an imbalance of under 0.2 electron followed the gradient poorly."]}, "run_times": {"this_property": ["r²SCAN single point with electric field gradients, 2 runs (8 atoms, spin-polarised): 18 s (800 k-points) and 33 s (1,728 k-points) on 16 vCPUs (AMD EPYC).", "r²SCAN single point (8 atoms, 384 k-points, spin-polarised): 43 s on 4 vCPUs (AMD EPYC).", "Together these used 16 vCPU-minutes."]}}